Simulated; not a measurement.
{"formula": "Cs2LaCeS4", "space_group": "P-3m1", "property": "electric field gradients and quadrupole couplings", "method": {"name": "r²SCAN+rVV10", "program": "dft", "known_error": "In our tests on 74 crystals, none a known magnet or with a U, 83 quadrupole couplings lay typically 10% from the measured ones, but small ones can be far off, and in four salts with nearly degenerate d orbitals Fe's Mössbauer splittings were mostly 1.6 to 3 times too large."}, "notes": ["The gradients are for atoms at rest. Vzz is the tensor's principal value of largest size. A coupling is the size of eQVzz/h, for the isotope's tabulated quadrupole moment Q (Stone, IAEA, INDC(NDS)-0833, 2021). A site's number counts its element's sites in the structure's order.", "Spin–orbit coupling is left out, which can move the gradients at and beside Ce. In our tests it moved some heavy elements' by next to nothing, and Bi's in Bi₂Se₃ by over half.", "The gradients are those of the magnetic state, whose order, uneven filling of the orbitals or slight distortion can give a site a gradient or an asymmetry that the structure's symmetry forbids. Where it makes a site's atoms differ, the largest is given. An NQR line leaves out the hyperfine field of that order, which would split it.", "The remaining notes are on the crystal's structure and ground state.", "r²SCAN leaves the 4f electron of trivalent Ce at the Fermi level, which can make an insulator a metal. A partly filled 4f shell has several states in r²SCAN, and a calculation can end in one that is up to 0.1 eV per atom above the lowest.", "Beside the open 4f shell of trivalent Ce, Eu or Yb, the gap in r²SCAN+rVV10 usually opens at the 4f levels, and was 4 to 8 times too narrow in our tests on five oxides.", "r²SCAN+rVV10 can choose the wrong magnetic order, or give one to a crystal that really has none."], "caution": "The crystal's structure or ground state is in some doubt; see the notes after the results.", "values": {"sites": {"Cs": {"Vzz_1e21_V_per_m2": -14.5, "asymmetry": 0.0, "isotope": "133Cs", "quadrupole_coupling_size_MHz": 1.2, "highest_NQR_line_MHz": 0.258}, "La": {"Vzz_1e21_V_per_m2": 5.91, "asymmetry": 0.0, "Vzz_axis": "along c", "isotope": "139La", "quadrupole_coupling_size_MHz": 29.4, "highest_NQR_line_MHz": 6.31}, "Ce": {"Vzz_1e21_V_per_m2": null}, "S1": {"Vzz_1e21_V_per_m2": 0.159, "asymmetry": 0.0, "isotope": "33S", "quadrupole_coupling_size_MHz": 0.266, "highest_NQR_line_MHz": 0.133}, "S2": {"Vzz_1e21_V_per_m2": 0.39, "asymmetry": 0.0, "isotope": "33S", "quadrupole_coupling_size_MHz": 0.648, "highest_NQR_line_MHz": 0.324}}}, "structure": {"cell": {"a": 4.281, "c": 16.034}, "sites": [["Cs", "2d", "1/3", "2/3", 0.2512], ["La", "1a", 0, 0, 0], ["Ce", "1b", 0, 0, 0.5], ["S", "2d", "1/3", "2/3", 0.5932], ["S", "2d", "1/3", "2/3", 0.9043]], "relaxed_in": "r²SCAN+rVV10", "starting_structure": "a calculated one from the Open Quantum Materials Database"}, "ground_state": {"method": "r²SCAN+rVV10", "program": "dft", "energy_above_hull_meV_per_atom": 1, "magnetic_order": "ferromagnetic", "kind_of_order_is_decided_in_this_method": false}, "notes_on_the_results": {"notes": ["In 10²¹ V/m², Vzz comes out as +5.81 (asymmetry 0.00) at Ce. That isn't given as a value, since the f shell may be partly filled, and this calculation can't be relied on for which of its orbitals are filled.", "The remaining notes are on the crystal's structure and ground state.", "The magnetic order is undecided, since the lowest states are too close to rank with confidence."]}, "run_times": {"this_property": ["r²SCAN+rVV10 single point with electric field gradients (8 atoms, 288 k-points, spin-polarised): 40 s on 16 vCPUs (Intel Xeon)."]}}